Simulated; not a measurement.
{"property": "XPS core-level shifts at a defect", "host": "zinc-blende GaP", "formula": "GaP", "space_group": "F-43m", "defect": "Y on a site of Ga", "symbol": "Y_Ga(0)", "charge": 0, "series": ["Core-level shifts of the host's atoms around a guest on a site of Ga in zinc-blende GaP"], "method": "Every value is calculated by DFT, and not measured, in the plane-wave PAW program VASP 6.6.1. The cell has 216 sites, on a lattice from r²SCAN in our DFT code, with one mean-value k-point, a cutoff of 410 eV, a finer grid for the density than usual and the PAW files Ga_GW, P_GW and Y_sv. The Ga that gets a hole has Ga_d_GW instead, whose d shell is in the valence, both with the hole and without, but not in the relaxation or the table of atoms. The start is the lowest state of this charge in an earlier search of many sites, shapes and spins, in r²SCAN and HSE06. Its relaxation is in the meta-GGA r²SCAN, as a closed shell. That state's bonds, charges and core levels are used to choose at most three atoms, within 5.5 Å of the defect. On that structure, r²SCAN, the screened hybrid HSE06 and the GGA PBEsol give each one's binding energy as the difference of two total energies (ΔSCF), without and with a whole core hole. Its electron leaves the cell, the valence electrons relax, and the atoms and the other core electrons are held. The hole has no spin, and there is no spin–orbit coupling. Such an energy holds a constant of the PAW file, so only its shift is given, from a reference in the same supercell. Our own code aligns each cell with the perfect one by its far atoms' core levels, and takes out the potential of a charged defect's images, as Kumagai and Oba's point charges (Phys. Rev. B 89, 195205) in the crystal's calculated static permittivity. Bader charges are from critic2, with the smooth valence density summed in the whole density's basins, so they can differ from all-electron ones. The warm-ups start from neutral atoms' density, which in a charged cell draws a harmless warning from VASP's mixer (BRMIX).", "definitions": "A positive shift is to a higher binding energy. It's that between two peaks of one sample, with one Fermi level, in the limit of few defects. A defect that moves the Fermi level also moves all the peaks together, which isn't counted. A charged defect's own potential is counted, with no screening by free carriers or by a nearby defect of the other sign. The initial-state part is from the Kohn–Sham core level in the ground state, and the screening part is the rest, which is negative where the electrons screen the hole better than at the reference. The final state is the one that an SCF with a closed shell reached, and there are no satellites, widths or intensities. Few atoms lie beside a dilute defect, so a shift doesn't show that its peak could be seen. A small v is a vacancy.", "lab_check": "This method missed its lab check, whose mark was a mean miss of 25%. On 36 shifts of a host's atom with one or two known bonds changed, r²SCAN's mean miss was 0.63 eV, or 56% of the measured shifts' mean size (59% in HSE06 and 52% in PBEsol). Of the 34 that were measured at 0.3 eV or more, it gave 33 the right sign and 1 almost no shift, but it gave the smaller shift of Si–H in silicon the wrong sign. All are lines of O, C, Si, Ge or As, so no metal's line was checked, and none was measured at a lone defect in a bulk crystal. They are of the same bond at a surface, at an interface or in a film, where its strain, screening and charge differ. Our shift was too large in 13 of the 14 where our defect was charged (mostly O–H), and too small in 15 of the 22 where it was neutral. On 6 shifts between two forms of a guest, mostly in heavily doped or implanted samples, r²SCAN's mean miss was 2.55 eV (89%), with every sign right. Most of that miss is from two shifts in SiO₂ between forms of opposite charge, which it made about 2.5 times too large.", "known_error": "In our tests in r²SCAN, a cell about twice as large moved 35 shifts at 16 charged defects by a mean 0.02 eV (1.5% of their mean size) and at most 0.08, and 12 shifts at 6 neutral ones by a mean 0.04 eV (6%) and at most 0.15, at a deep defect in silicon. A cutoff of 600 eV with harder PAW files for the light elements moved 20 shifts by a mean 0.01 eV (0.7%). Like atoms' core levels in the perfect cells differ by up to 0.04 eV, and mostly by under 0.01, so a shift of under 0.1 eV means little. Searching 47 defects again, with three times the random moves, found a state that was over 0.1 eV lower at 5 of their 154 stable charges (3%), all in oxides.", "notes": ["Y's own line isn't given, as this defect is the reference for Y's other forms in this crystal.", "With one k-point, atoms that should be alike beside a deep defect in silicon can differ in their places and shifts, and the most shifted of them is the one given. This host has shown the same error.", "In our tests on a few gas molecules, the frozen core of this PAW file for P made P 2p shifts about 8% larger than all-electron ΔSCF's in PySCF."], "lines": [{"line": "P 2p", "atom": "P5", "which": "the P whose bonds the defect changes most, or one of several such, which is on or near a site of its own, 2.6 Å from the nearest part of the defect", "neighbours_in_r²SCAN": "3 Ga at 2.34 Å and 1 Y at 2.63 Å", "Bader_charge_in_r²SCAN_e": -1.06, "against": "the line of P in the perfect crystal", "shift_eV": {"r²SCAN": -0.51, "HSE06": -0.51, "PBEsol": -0.48}, "agreement_between_methods": "The three methods agree on the sign. They span 0.03 eV, or 6% of their mean size.", "parts_in_r²SCAN_eV": {"initial_state": -0.62, "screening": 0.11}, "alignment_and_images_included_in_r²SCAN_eV": 0.02, "reference_sites_in_r²SCAN": [{"neighbours": "4 Ga at 2.36 Å", "Bader_charge_e": -0.8}]}, {"line": "Ga 2p", "atom": "Ga21", "which": "of the Ga at and around the defect, the one with the largest initial-state shift, which is on or near a site of its own, 5.4 Å from the nearest part of the defect", "neighbours_in_r²SCAN": "4 P at 2.36 Å", "Bader_charge_in_r²SCAN_e": 0.8, "against": "the line of Ga in the perfect crystal", "shift_eV": {"r²SCAN": 0.02, "HSE06": 0.03, "PBEsol": 0.02}, "agreement_between_methods": "The three methods agree that it's within 0.1 eV of zero. They span 0.01 eV.", "parts_in_r²SCAN_eV": {"initial_state": 0.02, "screening": 0.0}, "alignment_and_images_included_in_r²SCAN_eV": 0.02, "reference_sites_in_r²SCAN": [{"neighbours": "4 P at 2.36 Å", "Bader_charge_e": 0.8}]}], "structure_in_r²SCAN": {"shape": "One Y lies on a 4-fold site of Ga, with 4 P at 2.63 Å.", "largest_force_eV_per_Å": 0.02, "triplet_above_the_closed_shell_at_this_structure_and_k_point_eV": 2.13, "nearest_and_most_shifted_atoms": {"columns": "atom, x, y and z (Å from the defect's middle), Bader charge (e), and initial-state shift (eV; Ga 2p and P 2p) from its own site in the perfect crystal, or for one of the defect's own atoms from its reference. The initial-state shifts of Ga are rough here, with the d shell frozen, which has moved them by up to 0.6 eV, or more than their size", "rows": ["Y1 0.000 0.000 0.000 +1.81 –", "P2 1.513 -1.512 -1.531 -1.05 -0.62", "P3 -1.531 -1.512 1.513 -1.05 -0.62", "P4 1.512 1.531 1.513 -1.05 -0.62", "P5 -1.521 1.522 -1.521 -1.06 -0.62", "Ga6 2.772 -2.772 -0.013 +0.80 -0.01", "Ga7 2.772 0.014 2.772 +0.80 -0.01", "Ga8 -0.013 -2.772 2.772 +0.80 -0.01", "Ga9 -0.004 -2.772 -2.788 +0.79 -0.02", "Ga10 2.772 0.004 -2.788 +0.79 -0.02", "Ga11 -2.788 -2.772 -0.004 +0.79 -0.02", "Ga12 2.772 2.789 -0.004 +0.79 -0.02", "Ga13 -2.788 0.004 2.773 +0.79 -0.02", "Ga14 -0.004 2.789 2.772 +0.79 -0.02", "Ga15 -2.785 0.013 -2.785 +0.80 -0.02", "Ga16 -0.013 2.786 -2.785 +0.80 -0.02", "P17 4.084 -1.356 1.357 -0.80 +0.05", "P18 1.357 -4.084 1.357 -0.80 +0.05", "P19 1.357 -1.356 4.085 -0.80 +0.05", "P20 4.085 1.373 -1.372 -0.80 +0.04", "Ga21 5.446 0.008 -0.007 +0.80 +0.03"]}, "primitive_cell_Å": ["2.7260 -2.7260 0.0000", "-2.7260 0.0000 -2.7260", "2.7260 2.7260 0.0000"], "supercell_matrix": [[-3, -6, -3], [-3, 0, 3], [-3, 0, -3]], "nearest_image_Å": 16.4}, "run_times": ["r²SCAN relaxation in VASP, with core levels and a triplet's single point (216 atoms): 878 s on 16 vCPUs (AMD EPYC).", "r²SCAN relaxation of the perfect cell in VASP, with core levels (216 atoms): 505 s on 16 vCPUs (AMD EPYC).", "r²SCAN single point in VASP, and its Bader charges in critic2, 2 runs (216 atoms): 823 to 972 s each on 16 vCPUs (AMD EPYC).", "r²SCAN single points without a core hole and with each, in VASP, from a semilocal warm-up, 4 runs (216 atoms): 912 to 1,315 s each on 16 vCPUs (AMD EPYC, Intel Xeon).", "HSE06 single point without a core hole, in VASP, from a semilocal warm-up, 4 runs (216 atoms): 1,841 to 2,409 s each on 16 vCPUs (AMD EPYC, Intel Xeon).", "HSE06 single point with a core hole, in VASP, from a semilocal warm-up, 4 runs (216 atoms): 1,848 to 2,580 s each on 16 vCPUs (AMD EPYC, Intel Xeon).", "PBEsol single points without a core hole and with each, in VASP, from a semilocal warm-up, 4 runs (216 atoms): 366 to 666 s each on 16 vCPUs (AMD EPYC, Intel Xeon).", "PBEsol single point without a core hole, in VASP, from a semilocal warm-up (216 atoms): 176 s on 16 vCPUs (Intel Xeon)."]}